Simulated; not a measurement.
{"series": "Scattering at Al3Sc(100), ending in Al, under a thin layer or a sheet", "what_changes": "the layer", "about": "These values are gathered from the members' own records, and the series may have further members that aren't given here. A pair of members is compared in the methods that have both. The methods disagree on it if two put it in opposite orders, each by more than any stated margin, and it's otherwise too close to tell if one is within that margin. Signs are counted likewise. A percentage is null where the mean size is within the margin. Agreement between methods doesn't show that they're right.", "quantities": [{"quantity": "drift_lost", "methods_and_checks": ["Plane-wave PAW DFT in the DFT code gave the probabilities with which the face reflects each Bloch state at the Fermi level of a half-infinite crystal into each other one. Boltzmann's equation then gave what that costs a current along the face, with the crystal's own band velocities and one mean free path for all states. Nothing is fitted. Structures were relaxed in r²SCAN (with rVV10 under a sheet), in cells about 1 nm wide, but for steps and ordered layers. A learned potential first relaxed any defects and roughness, and annealed or melted any cover that was laid at random, which may have ordered. All methods share those structures. Faces and their endings were chosen by their geometry, and not by their energies. drift_lost is 0 for a face that keeps every electron's velocity along it, and 1 for a diffuse one, and it passes 1 where electrons are turned back. One minus it is the specularity that gives a thick film the same resistivity under Fuchs' boundary condition on this crystal's own Fermi surface. That isn't the one that the free-electron formula would fit, nor the share that keeps its wavevector. The added resistivity times the thickness is for one such face on a film that is much thicker than the mean free path, and doesn't depend on that path. Both are means over the current's directions in the face, unless one is named. A point defect's cross-section is the rise in drift_lost over the flat bare face's, times the area for each defect. The atoms are frozen. Left out are roughness on scales beyond the cell, any conduction by surface states or by a covering layer itself, collisions while an electron lingers at the face, and a thin film's own quantised bands. This method missed its lab check. The main method differed from 14 measured rises in resistivity of thin single-crystal films, of 6 elemental metals, by a factor of 1.8 on average (all too low), with a guessed roughness or cover and the other face diffuse. In the one magnet it was over fourfold too low. It differed from 12 measured effects of covering or roughening a face by a factor of 2.0 on average, and on differences between one metal's covers did hardly better than predicting none. Nearly all of those measurements are from one laboratory. No compound has a firm check. Earlier calculations of scattering at faces missed too. For adsorbates in eight small cells, a cutoff of 570 eV, a thicker slab and a denser self-consistent mesh each moved drift_lost by at most 1.5%, four times the summed k-points by at most 3% (but one bare face's by 7%), and a deeper and finer relaxation by at most 6%. Cells 1.5 times as wide moved it by at most 3% for four rough faces and by +13% for an oxidised one, and raised four lone adsorbates' cross-sections by 0 to 23%. A smearing of 0.2 eV can itself change a face's reflections. Quantum wave packets, in tight-binding models fitted to DFT, were run on wide unrelaxed films 4 to 10 nm thick, with a lifetime of 15 fs. Their rise over the bulk's resistivity was the following multiple of this model's for the same finite film: 1.07 to 1.4 for rough Cu(111) and Cu(100), 1.4 to 1.6 for rough Rh(111), 1.6 to 2.4 for rough Mo(100), 0.8 to 0.9 for flat Cu(111), 1.2 to 1.3 for flat Rh(111), and 1.6 to 1.9 for flat Mo(100). On flat Cu(100) they gave a rise of 2 to 4%, where this model gives under 0.5%."], "members": [{"member": "flat and bare", "r²SCAN": 0.018, "PBEsol": 0.019, "LAK": 0.018}, {"member": "a thin quenched layer of Al2O3", "r²SCAN": 0.794, "PBEsol": 0.799, "LAK": 0.795}, {"member": "a thin quenched layer of SiO2", "note": "Its two samples' drift_lost differs by 0.08.", "r²SCAN": 0.677, "PBEsol": 0.694, "LAK": 0.675}, {"member": "a thin quenched layer of TiN", "note": "So thin a layer of TiN can crystallise as it cools, and its scattering then hangs on how its count of atoms fits the cell. Here one sample formed planes, of 1+4+23+30 atoms. Sample 1 of the layer is at least partly crystalline: in its most ordered slice of 16 heavy atoms, the strongest Bragg peak off the normal is 0.98 of the way from that of random places to a lattice's. Sample 2 of the layer is at least partly crystalline: in its most ordered slice of 16 heavy atoms, the strongest Bragg peak off the normal is 0.91 of the way from that of random places to a lattice's.", "r²SCAN": 0.816, "PBEsol": 0.817, "LAK": 0.817}], "agreement": {"margin": 0.02, "all methods": {"on_each_member's_sign": {"agree": 3, "disagree": 0, "too_close_to_tell": 1}, "on_each_pair's_order": {"agree": 5, "disagree": 0, "too_close_to_tell": 1}}, "PBEsol against r²SCAN": {"on_each_member's_sign": {"agree": 3, "disagree": 0, "too_close_to_tell": 1}, "on_each_pair's_order": {"agree": 5, "disagree": 0, "too_close_to_tell": 1}, "mean_difference": 0.006, "mean_absolute_difference_as_percent_of_the_mean_size": 1.0, "mean_absolute_difference_in_changes_between_members_as_percent_of_their_mean_size": 2.1}, "LAK against r²SCAN": {"on_each_member's_sign": {"agree": 3, "disagree": 0, "too_close_to_tell": 1}, "on_each_pair's_order": {"agree": 6, "disagree": 0}, "mean_difference": 0.0, "mean_absolute_difference_as_percent_of_the_mean_size": 0.2, "mean_absolute_difference_in_changes_between_members_as_percent_of_their_mean_size": 0.4}}}]}